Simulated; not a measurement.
{"material": "monolayer SnS on Fe(110)", "family": "contacts to monolayer semiconductors", "design": {"channel": "SnS", "contact": "Fe", "face": null}, "system": "monolayer SnS on Fe(110)", "channel": "SnS", "contact": "Fe", "contact_structure": "bcc", "contact_face": "(110)", "method": "One unstrained sheet on a slab of the contact, relaxed in r²SCAN+rVV10 by our DFT code, with 0.1 eV of Gaussian smearing, from a structure that the learned potential PET-MAD had chosen and relaxed. The free sheet's HSE06 band edges, with spin–orbit shifts from r²SCAN in VASP, are placed by the electrostatic potential at the sheet's innermost atoms. The values are the cells' weighted mean.", "check_against_measurements": {"summary": "Against published spectra of 18 monolayers on clean conductors (such as those of Bruix et al.), hole barriers were 0.20 eV off (root mean square, and 0.64 at worst), and the change from one channel to another 0.13 eV off, while three monolayer transistors' electron barriers (Xing et al. and Liu et al.) were 0.16 to 0.63 eV under the calculated ones. The change from one contact to another is much less sure: in those spectra it was 0.23 eV off, no better than predicting no change (0.20), and in devices, mostly of thicker flakes that were calculated as one sheet, it was 0.34 eV off against 0.42, a gain that rests on one laboratory's series, with only 5 of 14 large calculated changes measured at half their size or more. One more measured contact gave no result, as its relaxation didn't settle. A later comparison, with one spectrum each of MoSSe, WSSe, PtTe₂, phosphorene, arsenene and PbI₂ (such as that of Sakano et al.), was worse: their hole barriers were 0.38 eV off (0.73 for phosphorene), and a change of channel 0.41 eV, against 0.73 for predicting none. Beyond those, only the dichalcogenides of Mo and W, PtSe₂, InSe and GaSe were compared. The other properties, the metallic compounds and most of the other contacts weren't.", "properties": {"electron barrier": {"bar": "missed, with an error of 0.23 eV in a change of contact in spectra, against 0.20 for predicting no change, though it met the bar in devices and, over all the spectra, for a change of channel", "least_change_taken_as_resolved": "0.45 eV"}, "hole barrier": {"bar": "missed, with an error of 0.23 eV in a change of contact in spectra, against 0.20 for predicting no change, though it met the bar in devices and, over all the spectra, for a change of channel", "least_change_taken_as_resolved": "0.45 eV"}}, "failed": {"a barrier's change between two contacts, against spectra": "an error in a change of 0.23 eV, against a bar of 0.40 and 0.20 for predicting no change, though it beat that against devices"}}, "limits": "This is an ideal, clean and static contact to an undoped sheet, unlike a metal that is evaporated straight onto one. The free sheet's edges are moved rigidly, which leaves out the contact's screening of the gap and the mixing of their states. Barriers read from transistors can be far lower. Only pure Fe, Co and Ni have spin, and no charge density wave is looked for, though a contact's free top layer can relax into one. The sheet can shift one thin slab's work function by up to about 0.3 eV.", "caution": "Some of these results are doubtful; see the notes after them.", "definitions": "The electron barrier is the sheet's conduction edge less the Fermi level, and the hole barrier the Fermi level less its valence edge. The spacing is between the two facing planes of atoms. The work of separation parts the two without letting either relax.", "free_sheet": {"structure": "puckered", "lattice_A": [3.959, 4.351], "ionisation_energy_eV": 5.134, "electron_affinity_eV": 2.996}, "values": {"electron_barrier_eV": 1.134, "hole_barrier_eV": 1.004, "work_function_of_slab_underside_eV": 5.039, "vacuum_level_change_on_adding_sheet_eV": -0.199, "rigid_work_of_separation_J_per_m2": 3.241, "spacing_between_outer_planes_A": 2.409}, "cells": [{"contact_thickness": "5 planes", "contact_strains": [0.0152, -0.0201], "area_A2": 34.45, "weight": 0.5, "values": {"electron_barrier_eV": 1.133, "hole_barrier_eV": 1.005, "work_function_of_slab_underside_eV": 5.044, "vacuum_level_change_on_adding_sheet_eV": -0.229, "rigid_work_of_separation_J_per_m2": 3.205, "spacing_between_outer_planes_A": 2.407}, "largest_force_eV_per_A": 0.09, "structure_from_learned_potential": {"cell_A": [[3.959, 0.0, 0.0], [0.0, 8.701, 0.0], [0.0, 0.0, 27.276]], "symbols": ["Sn", "Sn", "S", "S", "Sn", "Sn", "S", "S", "Fe", "Fe", "Fe", "Fe", "Fe", "Fe", "Fe", "Fe", "Fe", "Fe", "Fe", "Fe", "Fe", "Fe", "Fe", "Fe", "Fe", "Fe", "Fe", "Fe", "Fe", "Fe", "Fe", "Fe", "Fe", "Fe", "Fe", "Fe", "Fe", "Fe"], "positions_A": [[4.078, 7.296, 15.977], [4.786, 8.718, 20.276], [2.794, 7.077, 20.007], [4.916, 9.232, 17.676], [3.053, 10.597, 16.522], [5.076, 13.966, 18.315], [3.062, 12.214, 18.547], [5.124, 12.976, 15.732], [0.501, 0.298, 14.065], [2.44, 1.44, 14.097], [0.487, 2.936, 14.175], [2.441, 4.308, 14.0], [0.492, 5.552, 14.131], [2.25, 7.311, 14.083], [0.0, 7.251, 12.291], [1.98, 0.0, 12.291], [0.0, 1.45, 12.291], [1.98, 2.9, 12.291], [0.0, 4.351, 12.291], [1.98, 5.801, 12.291], [0.0, 5.801, 10.491], [1.98, 7.251, 10.491], [0.0, 8.701, 10.491], [1.98, 1.45, 10.491], [0.0, 2.9, 10.491], [1.98, 4.351, 10.491], [0.0, 4.351, 8.7], [1.98, 5.801, 8.7], [0.0, 7.251, 8.7], [1.98, 0.0, 8.7], [0.0, 1.45, 8.7], [1.98, 2.9, 8.7], [0.0, 2.9, 7.0], [1.98, 4.351, 7.0], [0.0, 5.801, 7.0], [1.98, 7.251, 7.0], [0.0, 0.0, 7.0], [1.98, 1.45, 7.0]]}, "structure_after_dft": {"cell_A": [[3.959, 0.0, 0.0], [0.0, 8.701, 0.0], [0.0, 0.0, 27.276]], "symbols": ["Sn", "Sn", "S", "S", "Sn", "Sn", "S", "S", "Fe", "Fe", "Fe", "Fe", "Fe", "Fe", "Fe", "Fe", "Fe", "Fe", "Fe", "Fe", "Fe", "Fe", "Fe", "Fe", "Fe", "Fe", "Fe", "Fe", "Fe", "Fe", "Fe", "Fe", "Fe", "Fe", "Fe", "Fe", "Fe", "Fe"], "positions_A": [[2.299, 6.717, 16.748], [3.921, 8.538, 20.58], [1.965, 6.858, 20.537], [3.884, 8.762, 17.895], [1.902, 10.326, 16.935], [3.428, 13.637, 19.012], [1.692, 11.754, 18.98], [4.003, 13.039, 16.091], [-0.002, -0.02, 14.564], [1.979, 1.415, 14.36], [-0.001, 2.812, 14.439], [1.989, 4.35, 14.512], [0.01, 5.876, 14.436], [1.983, 7.291, 14.295], [0.0, 7.251, 12.402], [1.98, 0.0, 12.402], [0.0, 1.45, 12.402], [1.98, 2.9, 12.402], [0.0, 4.351, 12.402], [1.98, 5.801, 12.402], [0.0, 5.801, 10.391], [1.98, 7.251, 10.391], [0.0, 8.701, 10.391], [1.98, 1.45, 10.391], [0.0, 2.9, 10.391], [1.98, 4.351, 10.391], [0.0, 4.351, 8.374], [1.98, 5.801, 8.374], [0.0, 7.251, 8.374], [1.98, 0.0, 8.374], [0.0, 1.45, 8.374], [1.98, 2.9, 8.374], [0.0, 2.9, 6.38], [1.98, 4.351, 6.38], [0.0, 5.801, 6.38], [1.98, 7.251, 6.38], [0.0, 0.0, 6.38], [1.98, 1.45, 6.38]]}}, {"contact_thickness": "6 planes", "contact_strains": [0.0152, -0.0201], "area_A2": 34.45, "weight": 0.5, "values": {"electron_barrier_eV": 1.134, "hole_barrier_eV": 1.004, "work_function_of_slab_underside_eV": 5.035, "vacuum_level_change_on_adding_sheet_eV": -0.17, "rigid_work_of_separation_J_per_m2": 3.276, "spacing_between_outer_planes_A": 2.41}, "largest_force_eV_per_A": 0.081, "structure_from_learned_potential": {"cell_A": [[3.959, 0.0, 0.0], [0.0, 8.701, 0.0], [0.0, 0.0, 29.058]], "symbols": ["Sn", "Sn", "S", "S", "Sn", "Sn", "S", "S", "Fe", "Fe", "Fe", "Fe", "Fe", "Fe", "Fe", "Fe", "Fe", "Fe", "Fe", "Fe", "Fe", "Fe", "Fe", "Fe", "Fe", "Fe", "Fe", "Fe", "Fe", "Fe", "Fe", "Fe", "Fe", "Fe", "Fe", "Fe", "Fe", "Fe", "Fe", "Fe", "Fe", "Fe", "Fe", "Fe"], "positions_A": [[4.091, 7.301, 17.745], [4.779, 8.715, 22.058], [2.788, 7.073, 21.79], [4.91, 9.222, 19.458], [3.043, 10.591, 18.305], [5.086, 13.964, 20.091], [3.067, 12.21, 20.325], [5.123, 12.977, 17.504], [0.524, 0.317, 15.846], [2.457, 1.445, 15.873], [0.499, 2.933, 15.948], [2.45, 4.309, 15.776], [0.5, 5.554, 15.904], [2.257, 7.314, 15.857], [0.0, 7.251, 14.059], [1.98, 0.0, 14.059], [0.0, 1.45, 14.059], [1.98, 2.9, 14.059], [0.0, 4.351, 14.059], [1.98, 5.801, 14.059], [0.0, 5.801, 12.266], [1.98, 7.251, 12.266], [0.0, 8.701, 12.266], [1.98, 1.45, 12.266], [0.0, 2.9, 12.266], [1.98, 4.351, 12.266], [0.0, 4.351, 10.493], [1.98, 5.801, 10.493], [0.0, 7.251, 10.493], [1.98, 0.0, 10.493], [0.0, 1.45, 10.493], [1.98, 2.9, 10.493], [0.0, 2.9, 8.699], [1.98, 4.351, 8.699], [0.0, 5.801, 8.699], [1.98, 7.251, 8.699], [0.0, 0.0, 8.699], [1.98, 1.45, 8.699], [0.0, 1.45, 7.0], [1.98, 2.9, 7.0], [0.0, 4.351, 7.0], [1.98, 5.801, 7.0], [0.0, 7.251, 7.0], [1.98, 8.701, 7.0]]}, "structure_after_dft": {"cell_A": [[3.959, 0.0, 0.0], [0.0, 8.701, 0.0], [0.0, 0.0, 29.058]], "symbols": ["Sn", "Sn", "S", "S", "Sn", "Sn", "S", "S", "Fe", "Fe", "Fe", "Fe", "Fe", "Fe", "Fe", "Fe", "Fe", "Fe", "Fe", "Fe", "Fe", "Fe", "Fe", "Fe", "Fe", "Fe", "Fe", "Fe", "Fe", "Fe", "Fe", "Fe", "Fe", "Fe", "Fe", "Fe", "Fe", "Fe", "Fe", "Fe", "Fe", "Fe", "Fe", "Fe"], "positions_A": [[1.819, 6.668, 18.604], [4.028, 8.525, 22.444], [2.063, 6.834, 22.472], [4.01, 8.691, 19.777], [1.97, 10.309, 18.851], [3.304, 13.723, 20.782], [1.695, 11.746, 20.87], [3.949, 13.03, 17.954], [0.002, -0.02, 16.45], [1.989, 1.409, 16.262], [0.002, 2.808, 16.32], [1.978, 4.35, 16.384], [-0.012, 5.885, 16.319], [1.982, 7.295, 16.171], [0.0, 7.251, 14.284], [1.98, 0.0, 14.284], [0.0, 1.45, 14.284], [1.98, 2.9, 14.284], [0.0, 4.351, 14.284], [1.98, 5.801, 14.284], [0.0, 5.801, 12.274], [1.98, 7.251, 12.274], [0.0, 8.701, 12.274], [1.98, 1.45, 12.274], [0.0, 2.9, 12.274], [1.98, 4.351, 12.274], [0.0, 4.351, 10.259], [1.98, 5.801, 10.259], [0.0, 7.251, 10.259], [1.98, 0.0, 10.259], [0.0, 1.45, 10.259], [1.98, 2.9, 10.259], [0.0, 2.9, 8.239], [1.98, 4.351, 8.239], [0.0, 5.801, 8.239], [1.98, 7.251, 8.239], [0.0, 0.0, 8.239], [1.98, 1.45, 8.239], [0.0, 1.45, 6.249], [1.98, 2.9, 6.249], [0.0, 4.351, 6.249], [1.98, 5.801, 6.249], [0.0, 7.251, 6.249], [1.98, 8.701, 6.249]]}}], "notes_on_the_results": {"notes": ["a bond in the sheet has changed by over 10%, so the barriers only say where the free sheet's edges would lie"]}, "run_times": ["starting structure from the learned potential PET-MAD, 2 runs (38 to 44 atoms): 52 to 53 s each on 16 vCPUs (AMD EPYC).", "r²SCAN+rVV10 relaxation in our DFT code, 3 runs (38 to 44 atoms): 1,594 to 2,807 s each on 16 vCPUs (AMD EPYC).", "r²SCAN+rVV10 single point in our DFT code, 2 runs (38 to 44 atoms): 385 to 609 s each on 60 vCPUs (Intel Xeon).", "r²SCAN+rVV10 single points on the whole and its two parts in our DFT code, 2 runs (38 to 44 atoms): 500 to 604 s each on 16 vCPUs (AMD EPYC, Intel Xeon)."]}